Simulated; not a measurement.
{"formula": "CeGeOSe2", "space_group": "P2_1/m", "property": "Bader charges", "method": {"name": "r²SCAN, with Bader's analysis of the density", "program": "our DFT code", "known_error": "In our tests on over 100 crystals, our DFT code's and VASP's mean charges of an element differed by 0.01 e in the median, and by about 0.3 e at most, in perchlorates, where our DFT code's match a calculation with all the electrons."}, "notes": ["Sites are numbered by element in the order of the structure's list, and are given only where an element's atoms differ by 0.05 e or more.", "A Bader charge is not an oxidation state: in a salt it's usually smaller, and in an alloy it also counts how the atoms share the space.", "Our own script averages the atoms' charges, and gives any maximum of the density on a bond between two like atoms of a non-metal or metalloid to those atoms.", "Electrons between the atoms, as in an electride, count as an atom's unless the density has a maximum there.", "The remaining notes are on the crystal's structure and ground state.", "r²SCAN leaves the 4f electron of trivalent Ce at the Fermi level, which can make an insulator a metal. A partly filled 4f shell has several states in r²SCAN, and a calculation can end in one that is up to 0.1 eV per atom above the lowest."], "caution": "The crystal's structure or ground state is in some doubt; see the notes after the results.", "values": {"mean_charges_e": {"Ce": 2.13, "Ge": 0.78, "O": -1.26, "Se": -0.82}, "charges_of_unlike_sites_e": {"Se1": -1.0, "Se2": -0.65}, "mean_basin_volumes_Å3": {"Ce": 17.5, "Ge": 17.2, "O": 11.6, "Se": 28.3}}, "structure": {"cell": {"a": 3.95, "b": 3.898, "c": 13.371, "beta": 90.27}, "sites": [["Ce", "2e", 0.2498, 0.25, 0.0951], ["Ge", "2e", 0.2908, 0.25, 0.6068], ["O", "2e", 0.7505, 0.25, 0.0003], ["Se", "2e", 0.2473, 0.25, 0.8002], ["Se", "2e", 0.2751, 0.25, 0.3908]], "relaxed_in": "r²SCAN", "starting_structure": "a calculated one from the Alexandria database"}, "ground_state": {"method": "r²SCAN", "program": "our DFT code", "energy_above_hull_meV_per_atom": 29, "magnetic_order": "ferromagnetic", "kind_of_order_is_decided_in_this_method": false}, "notes_on_the_results": {"notes": ["The remaining notes are on the crystal's structure and ground state.", "The crystal's relaxation began in space group P4/nmm with 10 atoms in the primitive cell, and didn't keep that symmetry.", "The magnetic order is undecided, since an order that lay near or below parallel spins in rougher runs has no final run on this structure. DFT often gives a metal weak moments that the real one lacks, so this one's may not be real."]}, "run_times": {"this_property": ["Our DFT code, r²SCAN single point with Bader charges (20 atoms, 256 k-points, spin-polarised): 13 min on 16 vCPUs (Intel Xeon)."]}}